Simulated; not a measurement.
{"formula": "ScZrNi2Sn2", "space_group": "R3m", "property": "optical response and colour of a metal", "method": {"name": "r²SCAN", "program": "dft", "known_error": "In our tests on 21 metals, its reflectance near 633 nm missed the measured one by 4 percentage points in the median, but by 19 to 28 in copper, TiN and AuAl₂, and in an earlier test by 38 in VN."}, "notes": ["The spectrum is that of independent particles, without local fields or spin–orbit coupling. The free electrons' damping isn't calculated, but taken as 0.1 eV. The transitions between bands are smeared by 0.1 eV, and their lifetimes, which would smooth peaks and dips, are left out.", "A reflectance is a flat surface's at normal incidence, and the colour is that of its mirror reflection in daylight. They and ε are means over polarisations. The film is free-standing and has that mean ε, and the sunlight is AM1.5G. The sphere is far smaller than the wavelength, and a value for a range is a mean over photon energy. The dip is the lowest clear local minimum from 390 to 750 nm, and its place is only rough.", "The lowest plasmon is taken as the first energy at which ε₁ rises through zero with an ε₂ under 2, or under 5 if that zero is sharp. The strongest peak of energy loss can lie far higher. Over 8 eV ε₁ often grazes zero, so the plasmon can be many eV wide, and another zero could have counted. Its energy hasn't been tested against measurement."], "values": {"unscreened_plasma_energy_of_free_electrons_eV": 2.57, "least_unscreened_plasma_energy_over_polarisations_eV": 2.19, "polarisation_of_plasmon_and_onset": "across c", "lowest_plasmon_eV": 14.95, "interband_onset_eV": null, "reflectance_percent": {"450 nm": 46, "550 nm": 41, "633 nm": 44, "650 nm": 45}, "permittivity_at_633_nm": {"ε1": 9.9, "ε2": 15}, "dip_in_reflectance": {"wavelength_nm": 530, "reflectance_percent": 41}, "interband_ε2": {"0.5 eV": 30, "0.75 eV": 9.7, "1 eV": 3.9, "1.25 eV": 2.7, "1.5 eV": 12, "2 eV": 15, "3 eV": 22, "5 eV": 13}, "colour_CIELAB": {"L*": 71, "a*": 4, "b*": -5, "C*": 7}, "sunlight_absorbed_by_an_opaque_piece_percent": 56, "daylight_through_a_10_nm_film_percent": 30, "width_of_hyperbolic_range_eV": 0.0, "absorption_of_a_small_sphere_in_water_um2_per_um3": {"400 to 700 nm": 8.6, "700 to 1350 nm": 3.0}, "mean_interband_ε2_from_800_to_2500_nm": 8.8}, "structure": {"cell": {"a": 4.327, "c": 21.285}, "sites": [["Sc", "3a", 0, 0, 0], ["Zr", "3a", 0, 0, 0.4975], ["Ni", "3a", 0, 0, 0.125], ["Ni", "3a", 0, 0, 0.6221], ["Sn", "3a", 0, 0, 0.2492], ["Sn", "3a", 0, 0, 0.7481]], "relaxed_in": "r²SCAN", "starting_structure": "a calculated one from the Materials Project"}, "ground_state": {"method": "r²SCAN", "program": "dft", "energy_above_hull_meV_per_atom": 9, "magnetic_order": "none"}, "notes_on_the_results": {"notes": ["The free electrons' plasma energy is 2.57 eV (2.7 across c and 2.2 along c). The plasmon is given for light polarised across c, where the crystal conducts best. That polarisation's ε₁ first rises through zero at 0.87 eV, but with an ε₂ of 8.0 that is too damped to count as a plasmon. The lowest zero that is sharp, or has little loss, is the plasmon at 14.95 eV.", "Up to 8 eV, the mean ε₂ of the transitions between bands has local peaks of 18 at 1.8 eV, 22 at 3.0 eV and 15 at 4.7 eV. For light polarised across c, the ε₂ of the transitions between bands is already over 1 at 0.3 eV, the lowest energy that is looked at, so no onset is given. A clear window, in which it stays under 1 just above the plasmon, is looked for only where the plasmon lies under 5 eV.", "Between 0.5 and 5 eV, a small sphere of it in water absorbs with its most prominent peak at 0.85 eV, where its cross-section for each volume is 10 μm² per μm³ and ε is −0.05 + 6.2i for the polarisation that absorbs most. By 5 eV that cross-section has risen further, to 42. The sphere's plasmon needs ε₁ near −3.5 and a small ε₂.", "From 4.08 eV to 4.14 eV, ε₁ is negative for one polarisation and positive for another. But to count as hyperbolic it has to be larger in size than ε₂ in both, and no such range is 0.05 eV wide. Within that stretch it comes nearest at 4.12 eV, where ε is −0.11 + 12i across c and 0.54 + 12i along c."]}, "run_times": {"this_property": ["r²SCAN single point with independent-particle optics (6 atoms, 500 k-points, 98 bands, k·p interpolation between the k-points): 37 s on 4 vCPUs (AMD EPYC 9R45)."]}}